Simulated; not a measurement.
{"material": "amorphous Hf₇₆Sc₁₄Si₁₀ oxide", "family": "amorphous high-κ oxides", "design": {"base": "Hf", "second": "Sc", "second_percent": 14, "third": "Si", "third_percent": 10, "fourth": null, "fourth_percent": 0, "nitrogen": 0}, "nominal_atomic_percent": {"Hf": 25.94, "O": 65.87, "Sc": 4.78, "Si": 3.41}, "method": "One cell of this glass, which learned potentials quenched from the melt and DFT then relaxed. One cell's values scatter about the glass's. Springs kept the hot anions from pairing. So fast a quench leaves more disorder than a real glass has, and the composition may really crystallise or unmix. VASP then calculated the cells in r²SCAN+rVV10 at one k-point, without spin. A cell counts as relaxed if no force is over 0.15 eV/Å. A learned potential proposes how the ions follow a strain or a field, and directions in which it slides are pinned. That can leave one cell's modulus a fifth too high. The moduli are Voigt's averages, an upper bound. Neighbours are counted within 1.32 times the cation's usual distance to its three nearest anions, and their means are over the cations. The mean bond length averages each kind of bond's median. The formation energy is from the elements' crystals and molecules, whose runs had their own cutoff and k-meshes, with no correction. The electrons' responses are plain r²SCAN's. The spectrum is of independent electrons on a finer mesh, with the empty bands raised by HSE06's shift. Tauc's line is fitted where α is 30,000 to 200,000 per cm, and no gap is given where it ends well below the cells' lowest transitions. The index is at 633 nm, from ε∞ in a finite field, with that spectrum's dispersion.", "check_against_measurements": {"summary": "Against measurements on dense films and bulk glasses of oxides and oxynitrides, this method's mean error, and its root-mean-square error in a change, were: density 1% low and 5% (45 cases); Young's modulus 18% low and 21% (29 cases); index 1% high and 3% (34 cases); dielectric constant κ 3% low and 37% (76 cases); Tauc gap 13% low and 23% (31 cases, and 1 with no value). Over amorphous materials of all sorts, they were 1% high and 2% for 50 bond lengths, and 1% high and 13% for 53 coordination numbers. No formation energy or thermal conductivity was compared.", "properties": {"density": {"bar": "met", "least_change_taken_as_resolved": "12%"}, "Young's modulus": {"bar": "missed, with an error in a change of 21% (23% among films), against a bar of 11% and 64% for predicting no change", "least_change_taken_as_resolved": "26%"}, "refractive index": {"bar": "missed, with an error in a change of 4.1% among films, against a bar of 3.5% and 19% for predicting no change", "least_change_taken_as_resolved": "7%"}, "dielectric constant κ": {"bar": "missed, with an error in a change of 37% (45% among films), against a bar of 15% and 90% for predicting no change", "least_change_taken_as_resolved": "57%"}, "Tauc gap": {"bar": "missed, with an error in a change of 23%, against a bar of 9% and 39% for predicting no change", "least_change_taken_as_resolved": "26%"}, "mean bond length": {"bar": "missed, with an error in a change of 2.7% among films, against a bar of 2% and 22% for predicting no change", "least_change_taken_as_resolved": "4%"}, "mean coordination number": {"bar": "missed, with an error in a change of 13% (15% among films), against a bar of 10% and 69% for predicting no change", "least_change_taken_as_resolved": "17%"}}}, "atoms_in_the_cell": {"Hf": 26, "O": 66, "Sc": 4, "Si": 4}, "density_g_per_cm3": 8.061, "youngs_modulus_gpa": 135.181, "mean_coordination": 6.029, "mean_bond_length_angstrom": 2.061, "formation_energy_ev_per_atom": -3.641, "static_dielectric_constant": 18.793, "refractive_index": 2.029, "tauc_gap_ev": 5.609, "bulk_modulus_gpa": 101.698, "shear_modulus_gpa": 52.869, "electronic_dielectric_constant": 4.003, "hse06_gap_between_levels_at_gamma_ev": 5.46, "failures": [], "structure_from_the_learned_potential": {"cubic_cell_side_angstrom": 10.758, "positions_angstrom": {"Hf": [[0.341, 10.527, 9.05], [9.311, 8.268, 7.657], [6.507, 8.441, 0.558], [7.008, 10.453, 8.501], [2.851, 7.838, 0.966], [8.639, 3.298, 1.774], [6.403, 7.065, 6.748], [7.922, 5.661, 9.503], [1.07, 5.967, 9.597], [9.169, 0.38, 1.601], [2.422, 3.671, 1.12], [6.729, 4.56, 4.571], [3.763, 2.395, 3.784], [0.28, 6.105, 2.374], [5.626, 1.819, 0.547], [0.399, 3.035, 3.873], [5.68, 5.314, 1.579], [9.817, 8.377, 0.199], [1.232, 7.925, 5.573], [2.064, 4.374, 6.763], [3.905, 9.268, 8.194], [1.994, 0.36, 6.21], [3.256, 5.632, 3.857], [4.093, 6.216, 9.058], [5.733, 1.002, 5.748], [10.317, 3.284, 9.775]], "O": [[4.446, 9.378, 3.338], [4.762, 7.236, 1.112], [8.151, 9.59, 0.689], [9.437, 9.877, 3.141], [3.148, 8.033, 9.701], [6.566, 10.42, 4.498], [2.508, 0.07, 8.48], [9.409, 2.723, 8.095], [0.024, 6.999, 6.867], [5.479, 10.182, 1.032], [1.151, 9.749, 4.693], [5.787, 3.783, 0.347], [7.538, 1.281, 6.885], [2.266, 2.335, 6.971], [0.193, 10.528, 7.053], [4.562, 7.499, 7.516], [5.718, 8.0, 5.159], [9.035, 10.178, 8.759], [9.849, 4.463, 2.944], [6.878, 8.365, 2.808], [4.107, 4.268, 8.316], [0.633, 4.525, 0.523], [9.846, 2.064, 0.616], [3.471, 2.399, 10.749], [7.028, 3.714, 8.166], [2.973, 5.543, 10.748], [5.262, 10.487, 7.285], [1.942, 2.313, 2.67], [2.321, 6.085, 8.043], [1.363, 3.961, 8.811], [0.67, 1.475, 5.078], [2.471, 6.33, 5.51], [3.737, 0.863, 5.07], [8.235, 3.697, 5.837], [1.59, 4.683, 3.034], [7.148, 4.381, 2.617], [10.004, 5.398, 9.162], [5.12, 2.45, 7.002], [5.697, 5.017, 6.321], [2.254, 7.07, 2.766], [8.559, 4.122, 10.707], [3.147, 3.898, 5.017], [8.321, 6.352, 7.399], [9.413, 7.274, 1.877], [10.618, 6.861, 4.219], [9.394, 8.817, 5.608], [8.459, 7.642, 9.66], [7.891, 6.242, 4.822], [0.184, 8.373, 9.138], [0.796, 1.63, 9.591], [0.381, 4.248, 5.671], [10.62, 10.204, 0.382], [5.728, 2.671, 4.392], [6.294, 1.16, 9.631], [7.411, 1.612, 1.565], [5.826, 9.083, 9.504], [4.377, 1.168, 2.256], [3.98, 4.093, 2.334], [7.033, 6.376, 0.518], [2.874, 9.765, 1.346], [6.077, 6.042, 8.764], [0.851, 7.201, 0.578], [5.263, 5.739, 3.647], [9.601, 1.867, 3.163], [7.343, 8.751, 7.317], [2.61, 9.086, 6.634]], "Sc": [[8.776, 7.996, 3.729], [10.123, 10.602, 4.89], [2.614, 2.148, 8.913], [9.583, 5.625, 5.838]], "Si": [[4.225, 10.313, 2.034], [5.488, 3.893, 7.529], [8.088, 2.801, 7.221], [5.921, 9.03, 3.961]]}}, "structure_relaxed_by_dft": {"cubic_cell_side_angstrom": 10.725, "positions_angstrom": {"Hf": [[0.389, 10.46, 9.052], [9.302, 8.294, 7.615], [6.499, 8.4, 0.54], [6.999, 10.422, 8.47], [2.835, 7.827, 0.983], [8.638, 3.301, 1.768], [6.4, 7.036, 6.715], [7.904, 5.636, 9.46], [1.047, 6.003, 9.571], [9.151, 0.389, 1.59], [2.396, 3.674, 1.117], [6.71, 4.531, 4.547], [3.749, 2.393, 3.768], [0.282, 6.084, 2.371], [5.611, 1.822, 0.542], [0.396, 3.029, 3.902], [5.664, 5.305, 1.575], [9.769, 8.346, 0.213], [1.263, 7.92, 5.54], [2.07, 4.374, 6.766], [3.915, 9.225, 8.167], [1.978, 0.348, 6.178], [3.253, 5.611, 3.862], [4.083, 6.197, 9.061], [5.711, 0.993, 5.728], [10.299, 3.278, 9.735]], "O": [[4.407, 9.347, 3.3], [4.746, 7.211, 1.083], [8.119, 9.581, 0.68], [9.42, 9.823, 3.105], [3.122, 8.012, 9.682], [6.54, 10.388, 4.46], [2.5, 0.048, 8.455], [9.407, 2.71, 8.049], [0.041, 7.019, 6.836], [5.458, 10.153, 1.005], [1.143, 9.736, 4.648], [5.753, 3.793, 0.323], [7.529, 1.264, 6.85], [2.252, 2.318, 6.955], [0.201, 10.325, 7.043], [4.555, 7.459, 7.503], [5.682, 7.981, 5.143], [9.027, 10.158, 8.754], [9.822, 4.453, 2.985], [6.83, 8.32, 2.772], [4.083, 4.264, 8.283], [0.594, 4.538, 0.55], [9.847, 2.064, 0.617], [3.458, 2.401, 0.003], [7.025, 3.7, 8.136], [2.944, 5.54, 0.027], [5.251, 10.46, 7.262], [1.926, 2.306, 2.687], [2.318, 6.08, 8.035], [1.383, 3.958, 8.822], [0.606, 1.465, 5.123], [2.467, 6.296, 5.52], [3.71, 0.86, 5.059], [8.212, 3.676, 5.798], [1.59, 4.669, 3.034], [7.132, 4.359, 2.598], [9.976, 5.379, 9.107], [5.112, 2.437, 6.993], [5.678, 4.995, 6.288], [2.255, 7.06, 2.794], [8.538, 4.099, 10.66], [3.12, 3.873, 5.013], [8.313, 6.349, 7.373], [9.361, 7.216, 1.865], [10.576, 6.852, 4.214], [9.3, 8.793, 5.565], [8.412, 7.631, 9.636], [7.848, 6.234, 4.824], [0.188, 8.287, 9.144], [0.794, 1.613, 9.536], [0.381, 4.249, 5.681], [10.598, 10.168, 0.38], [5.71, 2.661, 4.383], [6.262, 1.161, 9.59], [7.397, 1.629, 1.547], [5.794, 9.05, 9.462], [4.368, 1.181, 2.239], [3.962, 4.085, 2.339], [7.021, 6.346, 0.506], [2.845, 9.768, 1.309], [6.062, 5.993, 8.715], [0.854, 7.199, 0.61], [5.256, 5.724, 3.637], [9.577, 1.861, 3.154], [7.32, 8.729, 7.302], [2.649, 9.063, 6.573]], "Sc": [[8.725, 7.956, 3.712], [10.056, 10.566, 4.857], [2.621, 2.128, 8.886], [9.57, 5.64, 5.817]], "Si": [[4.202, 10.298, 2.003], [5.476, 3.888, 7.511], [8.079, 2.787, 7.185], [5.881, 8.998, 3.931]]}}, "run_times": ["melt and quench on the learned potential PET-MAD-S 1.6 (with VASP's single points, to correct its pressure), 6 runs (97 to 102 atoms): 3,056 to 6,252 s each on 4 vCPUs (AMD EPYC, Intel Xeon).", "r²SCAN+rVV10 relaxation in VASP, 6 runs (97 to 102 atoms): 301 to 1,047 s each on 16 vCPUs (AMD EPYC, Intel Xeon).", "r²SCAN response to a field in VASP, 4 runs (100 to 102 atoms): 846 to 1,873 s each on 16 vCPUs (AMD EPYC, Intel Xeon).", "r²SCAN+rVV10 force constants in VASP, 4 runs (100 to 102 atoms): 573 to 1,486 s each on 16 vCPUs (AMD EPYC, Intel Xeon).", "r²SCAN+rVV10 elastic constants in VASP, 6 runs (97 to 102 atoms): 1,252 to 2,241 s each on 16 vCPUs (AMD EPYC, Intel Xeon).", "HSE06 levels in VASP, 4 runs (100 to 102 atoms): 196 to 419 s each on 16 vCPUs (AMD EPYC, Intel Xeon).", "r²SCAN optical spectrum in VASP, 4 runs (100 to 102 atoms): 742 to 1,083 s each on 16 vCPUs (AMD EPYC)."]}